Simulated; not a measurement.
{"formula": "Yb3Cu2O4Br2", "space_group": "I4/mmm", "property": "electric field gradients and quadrupole couplings", "method": {"name": "r²SCAN+rVV10", "program": "dft", "known_error": "In our tests on 74 crystals, none a known magnet or with a U, 83 quadrupole couplings lay typically 10% from the measured ones, but small ones can be far off, and in four salts with nearly degenerate d orbitals Fe's Mössbauer splittings were mostly 1.6 to 3 times too large."}, "notes": ["The gradients are for atoms at rest. Vzz is the tensor's principal value of largest size. A coupling is the size of eQVzz/h, for the isotope's tabulated quadrupole moment Q (Stone, IAEA, INDC(NDS)-0833, 2021). A site's number counts its element's sites in the structure's order.", "Spin–orbit coupling is left out, which can move the gradients at and beside Yb. In our tests it moved some heavy elements' by next to nothing, and Bi's in Bi₂Se₃ by over half.", "The gradients are those of the magnetic state, whose order, uneven filling of the orbitals or slight distortion can give a site a gradient or an asymmetry that the structure's symmetry forbids. Where it makes a site's atoms differ, the largest is given. An NQR line leaves out the hyperfine field of that order, which would split it.", "The remaining notes are on the crystal's structure and ground state.", "r²SCAN+rVV10 can give a metal moments that are too large, or that the real one lacks, and can choose the wrong order."], "caution": "Some of these results are doubtful; see the notes after them.", "values": {"sites": {"Yb1": {"Vzz_1e21_V_per_m2": null}, "Yb2": {"Vzz_1e21_V_per_m2": null}, "Cu": {"Vzz_1e21_V_per_m2": 9.03, "asymmetry": 0.0, "Vzz_axis": "along c", "isotope": "63Cu", "quadrupole_coupling_size_MHz": 48.0, "highest_NQR_line_MHz": 24.0}, "O": {"Vzz_1e21_V_per_m2": 5.68, "asymmetry": 0.27, "isotope": "17O", "quadrupole_coupling_size_MHz": 3.52, "highest_NQR_line_MHz": 1.04}, "Br": {"Vzz_1e21_V_per_m2": -4.44, "asymmetry": 0.0, "isotope": "79Br", "quadrupole_coupling_size_MHz": 33.1, "highest_NQR_line_MHz": 16.6}}}, "structure": {"cell": {"a": 3.878, "c": 22.774}, "sites": [["Yb", "2a", 0, 0, 0], ["Yb", "4e", 0, 0, 0.1334], ["Cu", "4e", 0, 0, 0.4386], ["O", "8g", 0, 0.5, 0.0687], ["Br", "4e", 0, 0, 0.3048]], "relaxed_in": "r²SCAN+rVV10", "starting_structure": "a calculated one from the Alexandria database"}, "ground_state": {"method": "r²SCAN+rVV10", "program": "dft", "energy_above_hull_meV_per_atom": 251, "magnetic_order": "ferromagnetic", "kind_of_order_is_decided_in_this_method": false}, "notes_on_the_results": {"notes": ["In 10²¹ V/m², Vzz comes out as +1.14 (asymmetry 0.00) at Yb1 and +7.52 (asymmetry 0.00) at Yb2. That isn't given as a value, since the f shell may be partly filled, and this calculation can't be relied on for which of its orbitals are filled.", "By Löwdin's projections, Cu's d orbitals hold 9.53 electrons, and dxy + dx²−y² − (dxz + dyz)/2 − dz² is −0.19, with z along the axis of Vzz. These counts move charge from anions to cations, so they compare only between sites with like neighbours, and to about 0.03 electron. A positive imbalance makes Vzz more positive, but uneven p orbitals, which aren't counted, often outweigh it.", "At O and Br, a coarser mesh of k-points may change the gradient by up to a quarter, or by 0.04 × 10²¹ V/m² where it is small.", "The remaining notes are on the crystal's structure and ground state.", "r²SCAN binds trivalent Yb too weakly, by about 0.6 eV for each Yb atom beyond its usual error, and divalent YbCl₂ by 0.4, in our tests against measurement. It also puts Yb's filled 4f levels too high, which narrows the gap of a compound of divalent Yb or closes it. r²SCAN binds monovalent Cu in oxides too weakly against divalent Cu and the metal, by about 0.1 eV for each Cu atom in our test against measurement. So it makes Cu₂O unstable against CuO and Cu, though the real one is stable. r²SCAN binds monovalent Cu in halides too weakly against divalent Cu and the metal, by 0.3 to 0.5 eV for each Cu atom in our tests against measurement. So it makes the real CuCl, CuBr and CuI unstable, and halides with less Cu too stable.", "The magnetic order is undecided, since the lowest states are too close to rank with confidence.", "With an open 4f shell on Yb, the crystal may really have a gap: in our tests r²SCAN left none in NaYbS₂, to which HSE06 gave 2.2 eV."]}, "run_times": {"this_property": ["r²SCAN+rVV10 single point with electric field gradients, 2 runs (11 atoms, spin-polarised): 2.0 min (675 k-points) and 4.8 min (1,024 k-points) on 16 vCPUs (Intel Xeon).", "r²SCAN+rVV10 single point (11 atoms, 1,600 k-points, spin-polarised): 7.8 min on 16 vCPUs (Intel Xeon).", "Together these used 3.9 vCPU-hours."]}}